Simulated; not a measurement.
{"formula": "CsKSe", "space_group": "Pnma", "property": "effective masses", "method": {"name": "r²SCAN+rVV10 without spin–orbit coupling or phonons, as the bare bands' conductivity masses, averaged over each edge's carriers at 300 K", "program": "The DFT code and BoltzTraP2 26.3.1", "known_error": "We have no test on bands as narrow as its holes', whose masses depend strongly on the functional, and whose real carriers often hop as small polarons, while in our tests the electrons' masses of 12 semiconductors were 8% off HSE06's."}, "notes": ["A carrier's mass is the harmonic mean over directions.", "The distance to the next band is the least at one k-point, among the states within 0.1 eV of the edge.", "The remaining notes are on the crystal's structure and ground state.", "The gap in r²SCAN+rVV10 is typically 20 to 30% too narrow, by our tests."], "caution": "Some of these results are doubtful; see the notes after them.", "structure": {"cell": {"a": 8.775, "b": 5.34, "c": 9.617}, "sites": [["Cs", "4c", 0.0139, 0.25, 0.1858], ["K", "4c", 0.1499, 0.25, 0.5781], ["Se", "4c", 0.2768, 0.25, 0.8968]], "relaxed_in": "r²SCAN+rVV10", "starting_structure": "a calculated one from the Open Quantum Materials Database"}, "values": {"electron_mass_mₑ": 0.29, "electron_masses_by_direction_mₑ": {"along a": 0.28, "along c": 0.29, "along b": 0.31}, "electron_density_of_states_mass_mₑ": 0.29, "effective_density_of_conduction_states_at_300_K_per_cm3": 3.8e+18, "conduction_bottom_at": "Γ", "distance_to_the_next_conduction_band_eV": 0.53, "hole_mass_mₑ": 4.7, "hole_masses_by_direction_mₑ": {"along b": 3.1, "along a": 4.9, "along c": 9.5}, "hole_density_of_states_mass_mₑ": 6.2, "effective_density_of_valence_states_at_300_K_per_cm3": 3.9e+20, "valence_top_at": "Γ", "distance_to_the_next_valence_band_eV": 0.0}, "ground_state": {"method": "r²SCAN+rVV10", "program": "dft", "energy_above_hull_meV_per_atom": 0, "magnetic_order": "none"}, "notes_on_the_results": {"notes": ["A check of the slopes at some points suggests that the interpolation makes the holes about 12% too heavy."]}, "run_times": {"this_property": ["r²SCAN+rVV10 single point with band energies, 6 runs (12 atoms, 24 k-points): from 7 s (bands at 35 k-points) to 21 s (bands at 320 k-points) on 16 vCPUs, summing to 77 s.", "BoltzTraP2, band interpolation and Boltzmann transport (12 atoms, 11 bands, 364 irreducible k-points): 10 s on 4 vCPUs (AMD EPYC).", "Together these used 21 vCPU-minutes."]}}